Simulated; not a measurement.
{"formula": "AgZnCl3", "space_group": "C2/c", "property": "spin–orbit splittings at the band edges", "method": {"name": "r²SCAN with spin–orbit coupling", "program": "dft", "known_error": "In our tests on 11 semiconductors with no atom heavier than tellurium, r²SCAN's split-off energies were typically 5% under the measured ones (in Carrier and Wei, arXiv:cond-mat/0403409), while its gaps are usually too narrow, and its spin splittings have had only one test against measurement (Sakano et al., arXiv:1205.3005)."}, "notes": ["The bands, and so the gap, were made self-consistent with spin–orbit coupling, with no atom moved.", "The crystal has an inversion, which with time reversal keeps every level twofold, so no band's spins are split.", "Coordinates of k are in the reciprocal axes of the conventional cell.", "The remaining notes are on the crystal's structure and ground state.", "r²SCAN+rVV10 puts Cu's and Ag's filled d levels too high, so such a compound's gap is typically 1 to 2 eV too narrow, and can close."], "values": {"r²SCAN_gap_without_the_coupling_eV": 2.74, "r²SCAN_gap_with_the_coupling_eV": 2.72, "valence_top_at": "near k = (0.25, 0, −0.38)", "conduction_bottom_at": "Γ", "valence_spin_splitting_meV": 0, "valence_spin_splitting_coefficient_α_eV_Å": 0, "conduction_spin_splitting_meV": 0, "conduction_spin_splitting_coefficient_α_eV_Å": 0}, "structure": {"cell": {"a": 12.62, "b": 11.525, "c": 6.574, "beta": 102.34}, "sites": [["Ag", "4e", 0, 0.0992, 0.25], ["Ag", "4e", 0, 0.7274, 0.25], ["Zn", "8f", 0.1981, 0.4128, 0.2817], ["Cl", "8f", 0.1204, 0.0837, 0.64], ["Cl", "8f", 0.1308, 0.2518, 0.1144], ["Cl", "8f", 0.1321, 0.4271, 0.5837]], "relaxed_in": "r²SCAN+rVV10", "starting_structure": "a calculated one from the Alexandria database"}, "ground_state": {"method": "r²SCAN+rVV10", "program": "dft", "energy_above_hull_meV_per_atom": 15, "magnetic_order": "none"}, "notes_on_the_results": {"notes": ["Without the coupling, neither edge is a threefold level that lies clear of the other bands, so no split-off energy is given."]}, "run_times": {"this_property": ["r²SCAN single point, 2 runs (20 atoms): 10 s (24 k-points) and 28 s (90 k-points) on 4 vCPUs.", "r²SCAN single point with band energies, 2 runs (20 atoms, 24 k-points): 35 s (bands at 39 k-points) and 38 s (bands at 68 k-points) on 4 vCPUs.", "r²SCAN+SOC single point with band energies (20 atoms, 24 k-points, with a search for the band edges over many further k-points): 14 s on 16 vCPUs (AMD EPYC).", "Together these used 11 vCPU-minutes."]}}